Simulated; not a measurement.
{"material": "Fm-3m Rh(111) on Fm-3m PtSn₂(111)", "family": "joints between two conductors", "design": {"substrate": "PtSn2", "film": "Rh", "fit": 1}, "method": "One abrupt interface between two stoichiometric slabs in vacuum, at 0 K, with the film strained to the substrate. Indices are on the axes of each space group's standard setting. Each crystal was relaxed beforehand in r²SCAN+rVV10 in VASP. The learned potential PET-MAD ranked its faces and endings, and with D3 chose the arrangement, and but for magnetic metals and some other magnets set the film's thinning and inner displacements and each slab's far face, which DFT holds as they are. r²SCAN+rVV10 in our DFT code (PAW, 480 eV, dipole correction) relaxed up to 6 Å on each side of the interface, and the same atoms of each slab alone, for up to three pairs of endings. The values are those of the pair with the highest work of separation less the cost of its two cuts, which is the potential's less what the bare slabs gain in DFT.", "check_against_measurements": {"summary": "The works were compared with published values for 30 pairs. The 6 pairs of solid elements, whose values rest on estimated surface energies, were 0.27 J/m² off (root mean square), but the 24 of a metal on a carbide, nitride or boride, mostly measured as liquid drops and then raised by 28% (the median by which the solid metals' calculated surface energies exceed their liquids' measured surface tensions), were 1.3 J/m² too high on average, and their differences hardly beat predicting none (1.15 against 1.26 J/m²). The work functions of 41 faces, nearly all of elements, were 0.31 eV off, and 0.11 eV too low on average. Works between other compounds, and the distance, are unchecked. About a fifth of the library was added after this comparison: most of its magnets, ordered alloys and semimetals, every crystal of over 24 atoms, and those with Pr, Nd or a noble gas.", "properties": {"work of separation": {"bar": "missed, with an error in a change of 1.18 J/m², against a bar of 0.45 and 1.44 for predicting no change", "least_change_taken_as_resolved": "1.45 J/m²"}, "contact potential": {"bar": "missed, with an error in a change of 0.41 eV, against a bar of 0.30 and 0.82 for predicting no change", "least_change_taken_as_resolved": "0.45 eV"}}}, "warnings": ["Nothing tests how far the two crystals would react in time, or whether this interface could be grown. Other faces, endings or oxygen contents can give very different values."], "substrate": {"formula": "PtSn2", "space_group": "Fm-3m", "lattice_lengths_A": [6.455, 6.455, 6.455], "face": "(111)", "cells_in_the_ending": 1, "outer_planes_before_relaxing": "Sn, Pt at 0.9 Å, Sn at 1.9 Å", "on_the_relaxed_bare_face": "each element's outermost atom lies at a depth of 0.0 Å for Sn and 1.1 Å for Pt", "bare_work_function_eV": 4.32}, "film": {"formula": "Rh", "space_group": "Fm-3m", "lattice_lengths_A": [3.795, 3.795, 3.795], "face": "(111)", "cells_in_the_ending": 1, "outer_planes_before_relaxing": "Rh, Rh at 2.2 Å", "note": "The lattice lengths are the unstrained crystal's, and the bare levels the strained film's.", "bare_work_function_eV": 5.27}, "fit": "3 cells of Rh(111) on 1 of PtSn₂(111), with [11-2] along [10-1], in 18.0 Å² and 30 atoms; the film is strained by −1.8% and −1.8% in the plane and +1.1% along its normal", "values": {"work_of_separation_J_per_m2": 2.71, "shortest_distance_across_A": 2.64, "contact_potential_eV": 0.95}, "standard_errors": {}, "definitions": {"work_of_separation_J_per_m2": "The energy to part the interface into two relaxed slabs, with the film still strained.", "shortest_distance_across_A": "The shortest distance between an atom of the substrate and one of the film.", "contact_potential_eV": "The film's work function less the substrate's, on the bare faces that join."}, "search": ["the learned potential PET-MAD, with D3's dispersion, relaxed 32 placings, and has a work of separation of 2.80 J/m² for this one", "PtSn₂ ends, before relaxing and in one cell of its face, in Sn, Pt at 0.9 Å, Sn at 1.9 Å"], "other_endings": [], "bonding": "shortest distance across 2.64 Å (Rh–Sn, the film's atom first); contacts within 1.17 times their covalent radii and 0.7 Å of both atoms' shortest: Rh–Sn 16.6 per nm² at 2.64 Å", "structure": {"cell_A": [[4.564, 0.0, 0.0], [-2.282, 3.953, 0.0], [0.0, 0.0, 40.32]], "symbols": "Sn Pt Sn Sn Pt Sn Sn Pt Sn Sn Pt Sn Rh Rh Rh Rh Rh Rh Rh Rh Rh Rh Rh Rh Rh Rh Rh Rh Rh Rh", "substrate_atoms": 12, "positions_from_the_learned_potential_A": [[-0.0, 2.62, 7.16], [2.28, 3.94, 8.26], [2.28, 1.31, 9.04], [2.28, 3.95, 10.97], [2.28, 1.32, 11.89], [0.0, 2.64, 12.82], [2.28, 1.32, 14.68], [0.0, 2.64, 15.62], [0.0, 0.0, 16.53], [0.0, 2.64, 18.37], [-0.0, 0.01, 19.3], [2.28, 1.32, 20.09], [1.53, 2.64, 33.16], [2.29, 1.32, 30.99], [-1.51, 2.65, 28.81], [1.53, 2.64, 26.6], [2.29, 1.33, 24.37], [-1.49, 2.7, 22.2], [1.53, 0.01, 33.16], [0.01, 2.64, 30.99], [3.05, 0.01, 28.81], [1.53, 0.01, 26.59], [0.01, 2.65, 24.41], [0.81, 3.92, 22.2], [-0.75, 1.32, 33.16], [0.01, 0.01, 30.99], [0.77, 1.33, 28.81], [-0.76, 1.33, 26.59], [0.01, 0.01, 24.44], [0.72, 1.32, 22.21]], "relaxed_positions_A": [[-0.0, 2.62, 7.16], [2.28, 3.94, 8.26], [2.28, 1.31, 9.04], [2.28, 3.95, 10.97], [2.28, 1.32, 11.89], [0.0, 2.64, 12.82], [2.28, 1.32, 14.68], [-0.0, 2.64, 15.6], [-0.01, 0.01, 16.54], [0.0, 2.66, 18.39], [-0.01, 0.03, 19.29], [2.27, 1.35, 20.16], [1.51, 2.62, 33.24], [2.26, 1.3, 31.07], [-1.54, 2.62, 28.89], [1.51, 2.62, 26.68], [2.28, 1.32, 24.46], [-1.5, 2.7, 22.29], [1.51, -0.02, 33.24], [-0.02, 2.62, 31.07], [3.03, -0.01, 28.89], [1.51, -0.0, 26.67], [-0.0, 2.64, 24.47], [0.79, 3.92, 22.26], [-0.78, 1.3, 33.24], [-0.02, -0.02, 31.07], [0.75, 1.3, 28.89], [-0.77, 1.31, 26.67], [-0.01, -0.0, 24.51], [0.7, 1.31, 22.28]], "largest_force_eV_per_A": 0.016}, "run_times": ["structure search with the learned potential PET-MAD and D3 (30 atoms): 90 s on 16 vCPUs (AMD EPYC).", "r²SCAN+rVV10 relaxation of a slab in our DFT code, 3 runs (12 to 30 atoms): 20 to 52 s each on 16 vCPUs (AMD EPYC).", "r²SCAN+rVV10 single point of a slab in our DFT code, 3 runs (12 to 30 atoms): 18 to 62 s each on 16 vCPUs (AMD EPYC)."]}